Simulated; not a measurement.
{"formula": "CuFe3Cr8S16", "space_group": "R3m", "property": "electric field gradients and quadrupole couplings", "method": {"name": "r²SCAN", "program": "dft", "known_error": "In our tests on 74 crystals, none a known magnet or with a U, 83 quadrupole couplings lay typically 10% from the measured ones, but small ones can be far off, and in four salts with nearly degenerate d orbitals Fe's Mössbauer splittings were mostly 1.6 to 3 times too large."}, "notes": ["The gradients are for atoms at rest. Vzz is the tensor's principal value of largest size. A coupling is the size of eQVzz/h, for the isotope's tabulated quadrupole moment Q (Stone, IAEA, INDC(NDS)-0833, 2021). A site's number counts its element's sites in the structure's order.", "The gradients are those of the magnetic state, whose order, uneven filling of the orbitals or slight distortion can give a site a gradient or an asymmetry that the structure's symmetry forbids. Where it makes a site's atoms differ, the largest is given. An NQR line leaves out the hyperfine field of that order, which would split it.", "The remaining notes are on the crystal's structure and ground state.", "Without a U, r²SCAN can turn an insulating sulfide or selenide with moments into a metal, as r²SCAN did GaV₄S₈ in our tests, though most such metals had no gap in HSE06 either.", "r²SCAN can give a metal moments that are too large, or that the real one lacks, and can choose the wrong order."], "caution": "The crystal's structure or ground state is in some doubt; see the notes after the results.", "structure": {"cell": {"a": 7.021, "c": 34.42}, "sites": [["Cu", "3a", 0, 0, 0.0002], ["Fe", "3a", 0, 0, 0.125], ["Fe", "3a", 0, 0, 0.5], ["Fe", "3a", 0, 0, 0.6252], ["Cr", "3a", 0, 0, 0.3136], ["Cr", "3a", 0, 0, 0.8128], ["Cr", "9b", 0.1649, 0.8351, 0.3952], ["Cr", "9b", 0.1652, 0.8348, 0.8963], ["S", "3a", 0, 0, 0.1915], ["S", "3a", 0, 0, 0.4332], ["S", "3a", 0, 0, 0.6916], ["S", "3a", 0, 0, 0.9338], ["S", "9b", 0.1563, 0.8437, 0.2697], ["S", "9b", 0.1562, 0.8438, 0.7696], ["S", "9b", 0.178, 0.822, 0.5225], ["S", "9b", 0.1774, 0.8226, 0.0222]], "relaxed_in": "r²SCAN", "starting_structure": "a calculated one from the Materials Project"}, "values": {"sites": {"Cu": {"Vzz_1e21_V_per_m2": 0.05, "asymmetry": 0.0, "Vzz_axis": "along c (towards a neighbouring S)", "isotope": "63Cu", "quadrupole_coupling_size_MHz": 0.278, "highest_NQR_line_MHz": 0.139}, "Fe1": {"Vzz_1e21_V_per_m2": -0.37, "asymmetry": 0.0}, "Fe2": {"Vzz_1e21_V_per_m2": 0.21, "asymmetry": 0.0}, "Fe3": {"Vzz_1e21_V_per_m2": 0.57, "asymmetry": 0.0}, "Cr1": {"Vzz_1e21_V_per_m2": -0.62, "asymmetry": 0.0, "isotope": "53Cr", "quadrupole_coupling_size_MHz": 2.25, "highest_NQR_line_MHz": 1.12}, "Cr2": {"Vzz_1e21_V_per_m2": -0.67, "asymmetry": 0.0, "isotope": "53Cr", "quadrupole_coupling_size_MHz": 2.43, "highest_NQR_line_MHz": 1.21}, "Cr3": {"Vzz_1e21_V_per_m2": -0.75, "asymmetry": 0.49, "isotope": "53Cr", "quadrupole_coupling_size_MHz": 2.72, "highest_NQR_line_MHz": 1.41}, "Cr4": {"Vzz_1e21_V_per_m2": -0.67, "asymmetry": 0.31, "isotope": "53Cr", "quadrupole_coupling_size_MHz": 2.42, "highest_NQR_line_MHz": 1.23}, "S1": {"Vzz_1e21_V_per_m2": 1.73, "asymmetry": 0.0, "isotope": "33S", "quadrupole_coupling_size_MHz": 2.91, "highest_NQR_line_MHz": 1.45}, "S2": {"Vzz_1e21_V_per_m2": 0.95, "asymmetry": 0.0, "isotope": "33S", "quadrupole_coupling_size_MHz": 1.6, "highest_NQR_line_MHz": 0.8}, "S3": {"Vzz_1e21_V_per_m2": 1.18, "asymmetry": 0.0, "isotope": "33S", "quadrupole_coupling_size_MHz": 1.97, "highest_NQR_line_MHz": 0.986}, "S4": {"Vzz_1e21_V_per_m2": 0.59, "asymmetry": 0.0, "isotope": "33S", "quadrupole_coupling_size_MHz": 0.985, "highest_NQR_line_MHz": 0.492}, "S5": {"Vzz_1e21_V_per_m2": 1.21, "asymmetry": 0.6, "isotope": "33S", "quadrupole_coupling_size_MHz": 2.03, "highest_NQR_line_MHz": 1.07}, "S6": {"Vzz_1e21_V_per_m2": 1.7, "asymmetry": 0.38, "isotope": "33S", "quadrupole_coupling_size_MHz": 2.86, "highest_NQR_line_MHz": 1.46}, "S7": {"Vzz_1e21_V_per_m2": 0.7, "asymmetry": 0.48, "isotope": "33S", "quadrupole_coupling_size_MHz": 1.17, "highest_NQR_line_MHz": 0.607}, "S8": {"Vzz_1e21_V_per_m2": 0.79, "asymmetry": 0.49, "isotope": "33S", "quadrupole_coupling_size_MHz": 1.33, "highest_NQR_line_MHz": 0.689}}}, "ground_state": {"method": "r²SCAN", "program": "dft", "energy_above_hull_meV_per_atom": 2, "magnetic_order": "ferrimagnetic"}, "notes_on_the_results": {"notes": ["By Löwdin's projections, Cu's d orbitals hold 9.73 electrons, and dxy + dx²−y² − (dxz + dyz)/2 − dz² is 0.00, with z along the axis of Vzz. These counts move charge from anions to cations, so they compare only between sites with like neighbours, and to about 0.03 electron. A positive imbalance makes Vzz more positive, but uneven p orbitals, which aren't counted, often outweigh it.", "At Fe1, Fe2, Fe3, Cr1, Cr2, Cr3, Cr4, S1, S2, S3, S4, S5, S6, S7 and S8, a coarser mesh of k-points may change the gradient by up to a quarter, or by 0.04 × 10²¹ V/m² where it is small.", "The remaining notes are on the crystal's structure and ground state.", "The Fe ions lie on a symmetry axis and, by a rough count from the net moment, may have their d level partly filled, and no run started from a Jahn–Teller distortion that alternates from ion to ion. So r²SCAN could have missed a gap that needs such a distortion, or an order of the orbitals or charges."]}, "run_times": {"this_property": ["r²SCAN single point with electric field gradients, 2 runs (28 atoms, spin-polarised): 1.8 min (108 k-points) and 2.9 min (242 k-points) on 16 vCPUs (Intel Xeon).", "r²SCAN single point (28 atoms, 196 k-points, spin-polarised): 5.2 min on 16 vCPUs (Intel Xeon).", "Together these used 2.6 vCPU-hours."]}}